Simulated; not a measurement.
{"material": "HfCo2Si2", "space_group": "I4/mmm (139)", "method": "Plane-wave PAW DFT in our DFT code, on a perfect, fully ordered crystal, which may really be disordered, or stable only at another pressure or temperature. The main method, r²SCAN, relaxed it at 0 K within its space group, and searched its primitive cell for a lower electronic or magnetic state. Its Fermi surface is in r²SCAN, PBEsol, LAK (the meta-GGA of Lebeda, Aschebrock and Kümmel), HSE06 and r²SCAN with spin–orbit coupling, all from that structure and any moments, with no further search. Spin–orbit coupling is left out unless it's named. The interpolated bands were cut into sheets at a row of energies, for a thermal mean at 295 K, and Chambers's formula was summed over the electrons' semiclassical orbits on them, without magnetic breakdown. Except in any section on phonons, the scattering isn't calculated. Every state is assumed to have either the same mean free path λ or the same relaxation time, whose size then cancels from the weak-field Hall coefficient.", "definitions": "The Hall tensor R is that of E = (R B) × J, and is negative for electrons. Its mean is a third of its trace. The Hall density is 1/|eR|, from that mean, and counts the carriers only for a single round pocket. ρλ is the resistivity times an equal path, and its mean is that of the mean conductivity. The Hall mobility is the size of the mean R over the mean resistivity, so in an anisotropic metal it mixes directions. It's left out where the anisotropy is extreme, or puts it above the mobility for every choice of axes. The ballistic conductance is per area of the named plane. x lies along a, y in the plane of a and b, and z at right angles to both.", "tests": "Our tests, as shares of a Hall tensor's largest component (or of 0.5e-10 m³/C, if that is more), for assumed scattering: in the main method, finer meshes and sheets moved about 4,000 metals' tensors at 0 K by a median 0.3%, about one in 100 by over 10%, and the worst by 56%. Our own sum over the triangles stands in for the orbits where the usual sheets failed, where ρλ differs over tenfold between directions, or where the tensors at 0 and 295 K lie very far apart. In PBEsol, VASP with BoltzTraP2 repeated 131 cells of up to 8 atoms within a median 2.5% for equal paths and 5% for equal times, though a tenth were over about 20% off, and the worst 73%. The finer settings moved the mean transverse magnetoresistance at 100 T nm by a median 0.3% of itself and up to 20%, where it's over 0.001%. HSE06's k-mesh is twice as coarse as the others', and neither it nor the phonons' meshes were tested.", "lab_check": "Our Hall coefficients missed their lab check, which was fixed beforehand for equal paths. In 15 nonmagnetic compounds at room temperature, two of them silicides and none an aluminide, the main method's differed from the measured ones by a median 59%, with one sign wrong, and 5 of 14 elements' signs were wrong too. For equal times the compounds' differed by 57%, with no sign wrong. With the phonons' own scattering they differed by 39%, with no sign wrong, in the 14 that gave a value. Most of the measurements are of films or were read off figures, and three doubtful ones were left out. Other studies of three of our worst misses, which we looked for only afterwards, differ from those used by up to tenfold and lie nearer to ours, so these figures may overstate our errors up to twofold.", "series": ["Crystals in I4/mmm with 2 Co, 2 Si and 1 X in the primitive cell: Hall coefficients"], "doubts": ["Some of these results are doubtful; see the notes after them."], "with_the_phonons'_scattering": {"method": "The linearised Boltzmann equation was solved at 295 K, at each functional's own 0 K lattice and without spin–orbit coupling, with harmonic phonons and their couplings from density-functional perturbation theory. It leaves out thermal expansion, anharmonicity, defects and all other scattering. The mean free path is ρλ over the resistivity, averaged over three axes.", "by_method": {"r²SCAN": {"Hall_coefficient_1e-10_m3_C": {"field along a": 1.78, "field along c": 2.34, "mean": 1.97}, "resistivity_uohm_cm": {"along a": 17.9, "along c": 7.39, "mean": 12.2}, "mean_free_path_nm": 10.1, "Hall_mobility_cm2_V_s": 16.0, "cell_lengths_A": [3.699, 3.699, 9.548]}}, "the_resistivity's_lab_check": "This method missed its lab check. At room temperature the main method differed from the measured phonon-limited resistivities of 10 compounds by a factor of 1.6 on average (7 too low). Studies of one compound can differ by 70%. It differed from 16 less certain values, most of which include defects' resistance, by a factor of 1.9 on average (15 too low)."}, "Hall_coefficient_at_295_K_for_assumed_scattering_1e-10_m3_C": {"r²SCAN": {"equal_mean_free_paths": {"field along a": 0.421, "field along c": -0.143, "mean": 0.233}, "equal_relaxation_times": {"field along a": 1.44, "field along c": 1.52, "mean": 1.47}}, "PBEsol": {"equal_mean_free_paths": {"field along a": 0.508, "field along c": -0.555, "mean": 0.154}, "equal_relaxation_times": {"field along a": 1.44, "field along c": 1.67, "mean": 1.52}}, "LAK": {"equal_mean_free_paths": {"field along a": 0.349, "field along c": -0.071, "mean": 0.209}, "equal_relaxation_times": {"field along a": 1.44, "field along c": 1.26, "mean": 1.38}}, "HSE06": {"equal_mean_free_paths": {"field along a": 0.314, "field along c": -0.01, "mean": 0.206}, "equal_relaxation_times": {"field along a": 1.37, "field along c": 0.561, "mean": 1.1}}, "r²SCAN with spin–orbit coupling": {"equal_mean_free_paths": {"field along a": 0.43, "field along c": -0.069, "mean": 0.264}, "equal_relaxation_times": {"field along a": 1.35, "field along c": 1.36, "mean": 1.36}}}, "its_mean_for_equal_paths": {"sign": "All 5 methods with a value have it positive, though they share that assumption.", "range_across_methods_1e-10_m3_C": 0.11, "as_percent_of_their_mean_size": 52.0}, "from_that_mean": {"r²SCAN": {"sign": "as of holes", "Hall_density_1e22_per_cm3": 26.8, "Hall_density_per_atom": 3.5, "Hall_mobility_for_each_nm_of_path_cm2_V_s": 0.183}, "PBEsol": {"sign": "as of holes", "Hall_density_1e22_per_cm3": 40.6, "Hall_density_per_atom": 5.31, "Hall_mobility_for_each_nm_of_path_cm2_V_s": 0.126}, "LAK": {"sign": "as of holes", "Hall_density_1e22_per_cm3": 29.9, "Hall_density_per_atom": 3.9, "Hall_mobility_for_each_nm_of_path_cm2_V_s": 0.157}, "HSE06": {"sign": "as of holes", "Hall_density_1e22_per_cm3": 30.3, "Hall_density_per_atom": 3.96, "Hall_mobility_for_each_nm_of_path_cm2_V_s": 0.151}, "r²SCAN with spin–orbit coupling": {"sign": "as of holes", "Hall_density_1e22_per_cm3": 23.7, "Hall_density_per_atom": 3.09, "Hall_mobility_for_each_nm_of_path_cm2_V_s": 0.204}}, "by_band_in_r²SCAN_for_equal_paths": {"about": "The bands near the Fermi level, upwards in energy, but for those with next to no part. Two that a screw axis sticks together on a face of the zone count as one.", "bands": [{"percent_of_the_conductivity": 18.9, "part_of_the_mean_Hall_coefficient_1e-10_m3_C": 1.3}, {"percent_of_the_conductivity": 30.2, "part_of_the_mean_Hall_coefficient_1e-10_m3_C": 1.11}, {"percent_of_the_conductivity": 50.9, "part_of_the_mean_Hall_coefficient_1e-10_m3_C": -2.18}]}, "magnetoresistance": {"about": "The rise of the resistivity in a field, in % and to no finer than 0.001, for equal paths. It depends only on the field times the path. A mean is over fields and currents along x, y and z. These values have no lab check.", "transverse_mean": {"r²SCAN": {"100 T nm": 0.83, "1000 T nm": 30.0}, "PBEsol": {"100 T nm": 0.91, "1000 T nm": 30.0}, "LAK": {"100 T nm": 0.82, "1000 T nm": 30.0}, "HSE06": {"100 T nm": 0.79, "1000 T nm": 30.0}, "r²SCAN with spin–orbit coupling": {"100 T nm": 0.73, "1000 T nm": 29.0}}, "longitudinal_mean": {"r²SCAN": {"100 T nm": 0.35, "1000 T nm": 8.8}, "PBEsol": {"100 T nm": 0.39, "1000 T nm": 9.1}, "LAK": {"100 T nm": 0.35, "1000 T nm": 9.6}, "HSE06": {"100 T nm": 0.34, "1000 T nm": 11.0}, "r²SCAN with spin–orbit coupling": {"100 T nm": 0.25, "1000 T nm": 8.3}}, "in_r²SCAN_at_100_T_nm": {"field along x": {"current along x": 0.42, "current along y": 1.2, "current along z": 0.74}, "field along y": {"current along x": 1.2, "current along y": 0.42, "current along z": 0.74}, "field along z": {"current along x": 0.58, "current along y": 0.58, "current along z": 0.2}}}, "Fermi_surface": {"r²SCAN": {"rho_lambda_1e-16_ohm_m2": {"along a": 17.0, "along c": 8.49, "mean": 12.7}, "mean_speed_1e5_m_s": 5.32, "ballistic_conductance_1e15_S_m2": {"(001)": 0.749, "(100)": 0.5, "(110)": 0.479, "(101)": 0.534, "(111)": 0.509}}, "PBEsol": {"rho_lambda_1e-16_ohm_m2": {"along a": 16.2, "along c": 8.17, "mean": 12.2}, "mean_speed_1e5_m_s": 4.9, "ballistic_conductance_1e15_S_m2": {"(001)": 0.778, "(100)": 0.521, "(110)": 0.502, "(101)": 0.559, "(111)": 0.53}}, "LAK": {"rho_lambda_1e-16_ohm_m2": {"along a": 17.5, "along c": 8.98, "mean": 13.3}, "mean_speed_1e5_m_s": 5.4, "ballistic_conductance_1e15_S_m2": {"(001)": 0.714, "(100)": 0.486, "(110)": 0.459, "(101)": 0.514, "(111)": 0.49}}, "HSE06": {"rho_lambda_1e-16_ohm_m2": {"along a": 18.3, "along c": 9.04, "mean": 13.6}, "mean_speed_1e5_m_s": 6.82, "ballistic_conductance_1e15_S_m2": {"(001)": 0.711, "(100)": 0.466, "(110)": 0.44, "(101)": 0.499, "(111)": 0.473}}, "r²SCAN with spin–orbit coupling": {"rho_lambda_1e-16_ohm_m2": {"along a": 17.2, "along c": 8.58, "mean": 12.9}, "mean_speed_1e5_m_s": 5.23, "ballistic_conductance_1e15_S_m2": {"(001)": 0.743, "(100)": 0.493, "(110)": 0.473, "(101)": 0.528, "(111)": 0.501}}}, "at_0_K": {"Hall_coefficient_1e-10_m3_C": {"r²SCAN": {"equal_mean_free_paths": {"field along a": 0.431, "field along c": -0.204, "mean": 0.22}, "equal_relaxation_times": {"field along a": 1.44, "field along c": 1.5, "mean": 1.46}}}, "largest_change_of_a_component_with_finer_meshes_and_sheets_in_r²SCAN": {"equal_mean_free_paths": {"1e-10_m3_C": 0.001, "percent_of_the_largest_component": 0.2}, "equal_relaxation_times": {"1e-10_m3_C": 0.003, "percent_of_the_largest_component": 0.2}}}, "copper_calculated_likewise": {"Hall_coefficient_at_295_K_1e-10_m3_C": {"with_the_phonons'_scattering": {"r²SCAN": -0.399, "PBEsol": -0.389, "RPBE": -0.477}, "equal_mean_free_paths": {"r²SCAN": -0.357, "PBEsol": -0.358, "LAK": -0.35, "HSE06": -0.375}, "equal_relaxation_times": {"r²SCAN": -0.452, "PBEsol": -0.453, "LAK": -0.444, "HSE06": -0.472}}, "transverse_magnetoresistance_at_100_T_nm_percent": {"r²SCAN": 0.027, "PBEsol": 0.027, "LAK": 0.027, "HSE06": 0.028}}, "structure_in_r²SCAN": {"conventional_cell": {"lengths_A": [3.6992, 3.6992, 9.5481], "angles_deg": [90.0, 90.0, 90.0]}, "primitive_vectors_A": [[-1.8496, 1.8496, 4.7741], [1.8496, -1.8496, 4.7741], [1.8496, 1.8496, -4.7741]], "fractional_sites": [["Hf", 0.0, 0.0, 0.0], ["Co", 0.25, 0.75, 0.5], ["Co", 0.75, 0.25, 0.5], ["Si", 0.3782, 0.3782, 0.0], ["Si", 0.6218, 0.6218, 0.0]]}, "notes_on_the_results": {"doubts": ["In HSE06 the program warned of a possible lower state, with a gap or unpaired spins, though true metals can get that warning too. None was searched for.", "For a field along at least one axis, the Hall coefficient's sign depends on the scattering.", "In r²SCAN its bands' parts of the mean Hall coefficient for equal paths nearly cancel, so unequal scattering could change even its sign."]}, "run_times": ["r²SCAN relaxation of the crystal, with a search for lower electronic states, in our DFT code (5 atoms): 311 s on 32 vCPUs (AMD EPYC).", "r²SCAN Fermi sheets at 295 K, with their orbits in a magnetic field, in our DFT code (5 atoms): 263 s on 16 vCPUs (Intel Xeon).", "r²SCAN Fermi sheets at 0 K, with their orbits in a magnetic field, in our DFT code, 2 runs (5 atoms): 32 to 119 s each on 16 vCPUs (Intel Xeon).", "PBEsol Fermi sheets at 295 K, with their orbits in a magnetic field, in our DFT code (5 atoms): 266 s on 16 vCPUs (Intel Xeon).", "LAK Fermi sheets at 295 K, with their orbits in a magnetic field, in our DFT code (5 atoms): 142 s on 16 vCPUs (Intel Xeon).", "HSE06 Fermi sheets at 295 K, with their orbits in a magnetic field, in our DFT code (5 atoms): 126 s on 16 vCPUs (AMD EPYC).", "r²SCAN with spin–orbit coupling Fermi sheets at 295 K, with their orbits in a magnetic field, in our DFT code (5 atoms): 183 s on 16 vCPUs (Intel Xeon).", "r²SCAN phonons and their Hall coefficient, in our DFT code (5 atoms): 3,764 s on 32 vCPUs (AMD EPYC 9755)."]}